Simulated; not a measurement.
{"formula": "PtAlTaO6", "space_group": "P4_2nm", "property": "relaxed structure and formation energy", "method": {"name": "r²SCAN", "program": "our DFT code", "known_error": "On oxides and halides in our tests, it missed measured formation enthalpies by 0.07 eV per atom and volumes by 1% on average. Its competing phases and elements may have used any of our builds. Put on one zero, their energies agreed within 0.13 meV per atom in nine of ten, but about one magnetic run in fifty ended in another state."}, "notes": ["A learned potential took the relaxation's first steps, and DFT finished it. No distortion of lower symmetry was looked for, except any that an order of spins or orbitals brings, so the crystal may be unstable against one.", "The values with spin–orbit coupling rest on a further run, with no atom moved. All the others leave it out. In our tests on six compounds, our DFT code and VASP differed by 0.01 eV per atom on average in the coupling's effect on the formation energy.", "The hull is built from a list of measured and predicted phases of these elements, in the same method. Most of those were relaxed by a learned potential and then loosely by DFT, which in a few left the potential's cell as it was.", "In our tests the cohesive energies of 22 transition metals missed by 0.4 eV per atom on average, and a compound carries its elements' errors in proportion.", "A label such as O1 counts that element's sites, in the structure's order.", "The formation energy is relative to fcc Pt, fcc Al, bcc Ta and O₂ molecules.", "Our list of phases has no other structure of this formula, so none was compared.", "In our tests on compounds of Rh, Ir, Pd, Pt or Au with oxygen or a halogen, the gap in r²SCAN was typically 30 to 50% narrower than HSE06's, which may itself be too wide."], "values": {"formation_energy_eV_per_atom": -2.319, "energy_above_hull_meV_per_atom": 28, "cohesive_energy_eV_per_atom": 6.13, "band_gap_eV": 1.48, "gap_is_direct": false, "least_direct_gap_eV": 1.72, "density_g_per_cm3": 8.77, "volume_Å3_per_atom": 10.49, "magnetic_order": "none", "formation_energy_with_spin_orbit_eV_per_atom": -2.33, "band_gap_with_spin_orbit_eV": 1.54, "least_direct_gap_with_spin_orbit_eV": 1.77, "dimensions_of_bonding": 3, "is_polar": true, "nearest_neighbours_Å": {"Al–O": 1.89, "Ta–O": 1.96, "Pt–O": 2.0}, "neighbours": {"Pt": "6 O (2 at 2.00, 2 at 2.01 and 2 at 2.04 Å) [PtO₆ octahedron, angles 76 to 101°]", "Al": "6 O (2 at 1.89, 2 at 1.90 and 2 at 1.91 Å) [AlO₆ octahedron, angles 80 to 99°]", "Ta": "6 O (2 at 1.96, 2 at 1.99 and 2 at 2.00 Å) [TaO₆ octahedron, angles 77 to 99°]", "O1": "1 Al at 1.91 Å, 1 Ta at 1.99 Å and 1 Pt at 2.01 Å", "O2": "1 Al at 1.89 Å, 1 Pt at 2.00 Å and 1 Ta at 2.00 Å", "O3": "1 Al at 1.90 Å, 1 Ta at 1.96 Å and 1 Pt at 2.04 Å"}, "shortest_distances_of_other_pairs_Å": {"Pt–Ta": 2.97, "Pt–Al": 3.01, "Al–Ta": 3.02}, "lowest_mixture_of_other_formulas": [{"formula": "AlTaO4", "space_group": "Pbcn", "share_of_atoms": 0.667, "formation_energy_eV_per_atom": -3.209, "structure_is_from": "the Materials Project"}, {"formula": "PtO2", "space_group": "Pnnm", "share_of_atoms": 0.333, "formation_energy_eV_per_atom": -0.625, "structure_is_from": "the Materials Project"}], "energy_above_that_mixture_meV_per_atom": 28}, "structure": {"cell": {"a": 4.58, "c": 9.005}, "sites": [["Pt", "2a", 0, 0, 0], ["Al", "2a", 0, 0, 0.334], ["Ta", "2a", 0, 0, 0.6698], ["O", "4c", 0.1902, 0.1902, 0.4968], ["O", "4c", 0.1906, 0.1906, 0.1745], ["O", "4c", 0.2064, 0.2064, 0.8287]], "relaxed_in": "r²SCAN", "before_relaxation": {"source": "a calculated one from the Alexandria database", "space_group": "P4_2nm", "cell": {"a": 4.633, "c": 9.086}, "sites": [["Pt", "2a", 0, 0, 0], ["Al", "2a", 0, 0, 0.3341], ["Ta", "2a", 0, 0, 0.6705], ["O", "4c", 0.1893, 0.1893, 0.4972], ["O", "4c", 0.1907, 0.1907, 0.1753], ["O", "4c", 0.2072, 0.2072, 0.8282]]}}, "notes_on_the_results": {"notes": ["Through its 6 O, Pt shares edges with 1 Al and 1 Ta, and corners with 4 Al and 4 Ta. Through its 6 O, Al shares edges with 1 Pt and 1 Ta, and corners with 4 Pt and 4 Ta. Through its 6 O, Ta shares edges with 1 Pt and 1 Al, and corners with 4 Pt and 4 Al.", "No moments survive from a start with parallel spins.", "The band gap is indirect, from a point near k = (0.5, 0.5, 0.11) to Γ. The least direct gap lies at A. Here k is in the reciprocal axes of the conventional cell."]}, "run_times": {"relaxation_and_ground_state": ["The learned potential PET-MAD, first guess at the structure, which DFT may not use (18 atoms): 14 s on 4 vCPUs (AMD EPYC).", "Our DFT code, r²SCAN single point, 3 runs (18 atoms): from 9 s (36 k-points) to 19 s (192 k-points) on 4 vCPUs (AMD EPYC), summing to 44 s.", "Our DFT code, r²SCAN relaxation (18 atoms, 75 k-points, 5 steps): 17 s on 4 vCPUs (AMD EPYC).", "Our DFT code, r²SCAN single point with band energies, 3 runs (18 atoms, 75 k-points): from 13 s (bands at 16 k-points) to 28 s (bands at 58 k-points) on 4 vCPUs (AMD EPYC), summing to 54 s.", "Our DFT code, r²SCAN+SOC single point with band energies (18 atoms, 36 k-points, bands at 11 k-points): 12 s on 16 vCPUs (AMD EPYC).", "Together these used 12 vCPU-minutes."]}}